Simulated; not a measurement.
{"formula": "KSr2NpCl8", "space_group": "Pmmm", "property": "band gap", "method": {"name": "HSE06, without phonons or spin–orbit coupling", "program": "dft", "known_error": "We have no test on such magnets, and in our tests on four magnetic dioxides of actinides HSE06 missed the measured gap by 0.3 eV on average."}, "notes": ["The least direct gap is taken within one spin.", "Spin–orbit coupling, which is left out, splits a partly filled f shell, and may change this gap markedly.", "Coordinates of k are in the reciprocal axes of the conventional cell.", "The remaining notes are on the crystal's structure and ground state.", "A partly filled 5f shell has several states in r²SCAN, and a calculation can end in one that is up to 0.1 eV per atom above the lowest, with another gap and another ranking of the magnetic orders.", "The ground state's moments on neptunium are the spins alone, without the orbital moments that spin–orbit coupling brings. The real moments on neptunium, and their order, may be quite different, or they may vanish.", "r²SCAN puts the filled 5f levels of neptunium too high and the empty ones too low, so the real gap may be much wider than r²SCAN's, as it was by 1.5 to 2 eV in our tests of three dioxides.", "r²SCAN+rVV10 can choose the wrong magnetic order, or give one to a crystal that really has none."], "caution": "The crystal's structure or ground state is in some doubt; see the notes after the results.", "values": {"band_gap_eV": 3.81, "gap_type": "indirect", "valence_top_at": "Γ", "conduction_bottom_at": "zone-boundary point k = (0.5, 0, 0.5)", "least_direct_gap_eV": 3.86, "least_direct_gap_at": "zone-boundary point k = (0.5, 0, 0)", "band_gap_with_spin_orbit_eV": null}, "structure": {"cell": {"a": 4.969, "b": 6.981, "c": 9.704}, "sites": [["K", "1a", 0, 0, 0], ["Sr", "2t", 0.5, 0.5, 0.2399], ["Np", "1c", 0, 0, 0.5], ["Cl", "2o", 0.5, 0.2576, 0], ["Cl", "2p", 0.5, 0.2313, 0.5], ["Cl", "4u", 0, 0.254, 0.2737]], "relaxed_in": "r²SCAN+rVV10", "starting_structure": "a calculated one from the Alexandria database"}, "ground_state": {"method": "r²SCAN+rVV10", "program": "dft", "energy_above_hull_meV_per_atom": 45, "band_gap_eV": 1.88, "band_gap_with_spin_orbit_eV": 1.72, "magnetic_order": "ferromagnetic", "kind_of_order_is_decided_in_this_method": false}, "notes_on_the_results": {"notes": ["Both edges belong to the majority spin.", "HSE06 with spin–orbit coupling isn't set up here for magnets. The change that the coupling makes in r²SCAN+rVV10 would leave a gap of 3.65 eV, but what it does to this partly filled shell there needn't hold in HSE06.", "The remaining notes are on the crystal's structure and ground state.", "The crystal's relaxation began in space group P2/m with 12 atoms in the primitive cell, and ended within 0.03 Å of the higher symmetry of space group Pmmm.", "The magnetic order is undecided, since the lowest states are too close to rank with confidence.", "The gap depends on the order: in r²SCAN+rVV10 and on the same k-points, another state, with opposed spins and no net moment, has a gap that is 0.07 eV wider.", "A run with spin–orbit coupling can settle in several states, so it was started both afresh and from the saved density of a run without the coupling. The start from the density gives the values with the coupling, since it ended 50 meV per Np atom below the fresh start, which had a gap of 1.75 eV. These starts can't rule out a still lower state. Each run that read the density was on the DFT code, and its time includes a repeat of the run that saved it."]}, "run_times": {"this_property": ["HSE06 single point with band energies, 2 runs (12 atoms, 24 k-points, bands at 4 k-points, spin-polarised): 3.9 to 8.3 min each on 16 vCPUs (Intel Xeon).", "PBEsol+U single point, 3 runs (12 atoms, 12 k-points, spin-polarised): 13 to 63 s each on 4 vCPUs (Intel Xeon), summing to 1.8 min.", "PBEsol+U search for the lowest filling of the orbitals (12 atoms, 12 k-points, spin-polarised, light settings): 88 s on 4 vCPUs (Intel Xeon).", "Together these used 3.5 vCPU-hours."]}}